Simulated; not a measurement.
{"formula": "YInTe2", "space_group": "Pmmn", "property": "refractive index and optical absorption", "method": {"name": "r²SCAN+rVV10 by independent particles, moved to HSE06's gap, without excitons, local fields, phonons or spin–orbit coupling", "program": "dft", "known_error": "In our tests on 54 crystals with direct gaps over 1.2 eV, it missed the refractive index measured below the gap by 3% on average, while Abbe numbers were about a quarter too high, and absorption near the edge was often only half the measured."}, "notes": ["If p, d or f levels of Te form a band edge, spin–orbit coupling mixes them, which can brighten a weak or forbidden transition, though not one that parity forbids, and can shrink the spread between polarisations.", "Coordinates of k are in the reciprocal axes of the conventional cell."], "caution": "Some of these results are doubtful; see the notes after them.", "values": {"refractive_index_at_long_wavelengths": 3.39, "electronic_permittivity": 11.5, "refractive_index_at_589_nm": 4.62, "refractive_index_at_589_nm_by_polarisation": {"along a": 4.36, "along b": 5.08, "along c": 4.43}, "birefringence_at_long_wavelengths": 0.276, "birefringence_at_589_nm": 0.725, "abbe_number": null, "onset_of_direct_absorption_at_1_per_μm_eV": 1.29, "onset_above_band_gap_eV": 0.96, "onset_of_direct_absorption_at_10_per_μm_eV": 2.05, "direct_absorption_at_589_nm_per_μm": 14, "efficiency_of_an_ideal_solar_cell_0.5_μm_thick_by_direct_absorption_percent": 3.1}, "structure": {"origin_choice": 2, "cell": {"a": 4.325, "b": 6.375, "c": 9.562}, "sites": [["Y", "2a", 0.25, 0.25, 0.1175], ["In", "2a", 0.25, 0.25, 0.6057], ["Te", "2b", 0.25, 0.75, 0.1164], ["Te", "2b", 0.25, 0.75, 0.6624]], "relaxed_in": "r²SCAN+rVV10", "starting_structure": "a calculated one from the Alexandria database"}, "ground_state": {"method": "r²SCAN+rVV10", "program": "dft", "energy_above_hull_meV_per_atom": 61, "magnetic_order": "none"}, "notes_on_the_results": {"notes": ["Every transition is moved up by 0.25 eV, which makes the least direct gap 0.84 eV, as in HSE06. The band gap in HSE06 is 0.33 eV, and without phonons nothing is absorbed between the two.", "The transition across r²SCAN+rVV10's least direct gap, at the zone-boundary point k = (0, 0, 0.5), is forbidden or nearly so: its Kane energy 2|p|²/m is under 0.01 eV. The first transition at that point whose mean Kane energy is 1 eV or more lies 0.94 eV higher.", "Direct absorption that is under 1 per μm, but can still matter in a thick piece, begins at the least direct gap of 0.84 eV.", "Some polarisation reaches 1 per μm at 1.15 eV, and at 1.73 eV all of them do, a spread of 0.58 eV. By axis, it is first reached at 1.15 eV along a, 1.64 eV along b and 1.27 eV along c.", "Up to 8 eV, the mean ε₂, smoothed by 0.1 eV, has peaks of 13 at 2.5 eV and 18 at 3.3 eV.", "Light of 589 nm lies above the direct gap, so the index there is the real part of a complex one, which we haven't tested and which can change fast with the wavelength. The mean index doesn't rise from 656 nm to 486, where it is 4.19 and 3.91, so it has no Abbe number.", "Sunlight (AM1.5G) offers 68.5 mA/cm² above the band gap of 0.33 eV, of which a film 500 nm thick on a mirror, with no reflection at its front, absorbs 38.8 by direct transitions. With only the radiative loss of a perfect absorber with that gap, a film's efficiency would be 3.1%. With so indirect a gap a real film also absorbs with a phonon's help, as silicon does, and could be far more efficient.", "Spin–orbit coupling, which is left out, narrows the least direct gap by 0.06 eV, and may move the onsets by as much.", "The onsets share the error of HSE06's gap. In our tests on 27 semiconductors to which it gave under 1 eV, HSE06 missed the measured gap by 0.2 eV on average.", "The remaining notes are on the crystal's structure and ground state.", "Another structure of this formula, one built by analogy with a form of TlYTe₂, in space group R-3m, lies 42 meV per atom below the crystal.", "In r²SCAN+rVV10, a gap as narrow as this crystal's is often half the real one, or less."]}, "run_times": {"this_property": ["HSE06 single point with band energies, 2 runs (8 atoms, 72 k-points): 24 s (bands at 5 k-points) and 30 s (bands at 4 k-points) on 16 vCPUs (Intel Xeon).", "r²SCAN+rVV10 single point with independent-particle optics (8 atoms, 126 k-points, 63-point k-mesh for the optics, 112 bands, k·p interpolation between the k-points): 42 s on 4 vCPUs (AMD EPYC).", "r²SCAN+rVV10 single point with independent-particle optics (8 atoms, 126 k-points, 1 k-point for the optics, 24 empty bands): 20 s on 4 vCPUs (AMD EPYC).", "Together these used 19 vCPU-minutes."]}}